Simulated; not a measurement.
{"formula": "Pr2O3", "space_group": "P-3m1", "property": "the gap and the moments in a hybrid functional", "method": {"name": "a hybrid functional, starting from the crystal as relaxed in r²SCAN", "program": "dft", "settings": {"hybrid": "r2SCAN0"}, "run_in": "r²SCAN0", "as_run": ["The DFT code calculated the crystal as relaxed in r²SCAN, with no atom moved, in r²SCAN0, which has 25% exact exchange at every range, with the rest of exchange and correlation from r²SCAN."], "in_general": "Bands and any moments are made self-consistent in the hybrid from the ground state's magnetic order, with atoms held and without spin–orbit coupling. The less a crystal screens, the more exact exchange it needs. In our tests against 125 nonmagnetic solids' measured gaps, HSE06 was mostly nearer where PBE0 gave under 5 eV, which averaged 0.5 too wide. PBE0 was nearer above. Beyond 6.5 eV both fell short. The DFT code gives the levels and the moments, and our own scripts find the band edges among them.", "caveats": ["The 4f electrons of Pr are held in the core, so these bands lack their levels, some of which may really lie inside a gap.", "A structure of 1926 has it in P321. This is the accepted one, in P-3m1.", "Our PAW files hold the 4f electrons of Pr in the core, as those of a trivalent ion, so its 4f moments and levels are left out unless a method treats that shell by name."]}, "notes": ["The DFT code calculated the crystal as relaxed in r²SCAN, with no atom moved, in r²SCAN0, which has 25% exact exchange at every range, with the rest of exchange and correlation from r²SCAN.", "The 4f electrons of Pr are held in the core, so these bands lack their levels, some of which may really lie inside a gap."], "values": {"band_gap_by_r²SCAN0_in_eV": 6.2}, "structure": {"cell": {"a": 3.895, "c": 6.087}, "sites": [["Pr", "2d", "1/3", "2/3", 0.2475], ["O", "1a", 0, 0, 0], ["O", "2d", "1/3", "2/3", 0.6453]], "relaxed_in": "r²SCAN", "starting_structure": "a calculated one from the Materials Project"}, "notes_on_the_results": {"notes": ["Band gap (r²SCAN0): 6.20 eV, indirect, from Γ to K. The least direct gap is 6.56 eV, at K. r²SCAN's own gap is 4.17 eV, and its least direct gap is 4.50 eV."]}, "run_times": {"this_calculation": ["r²SCAN0 single point with band energies (5 atoms, 75 k-points, bands at 8 k-points): 22 s on 16 vCPUs (AMD EPYC)."]}}